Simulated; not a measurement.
{"material": "amorphous Al₂O₃ on GaAs", "family": "amorphous oxides melted in DFT on cubic channels", "design": {"channel": "GaAs", "host": "Al", "guest": null, "share": 0.5, "nitrogen": 0}, "what": "one periodic stack of amorphous Al₂O₃ and GaAs(001), with two interfaces", "formula": "Al62Ga48As40O105", "method": "A stack is periodic, with two abrupt interfaces on GaAs(001), and has no native oxide, interlayer, hydrogen or fixed charge. Both of the channel's faces end in Ga. The insulator has just enough extra anions to take the electrons of the faces' cut bonds. The insulator was first melted and quenched between the faces by the learned potential PET-MAD. It was melted again by Langevin dynamics in r²SCAN (420 eV, Γ point, steps of 3 fs, every mass set to 25 u), for 3.6 ps at 4500 K, and cooled over 8.1 ps. The channel was held as the potential had left it, and its outer three planes were freed below 1100 K. Then r²SCAN relaxed it for up to about eight steps at one k-point, with the channel's inner planes held, and lined up the two sides by the potentials at their atoms. The insulator's edges are medians over 6 cells of the glass alone, which PET-MAD quenched and r²SCAN relaxed. They are from PBE0 with 1/ε∞ of exact exchange, in one snapshot of PET-MAD's zero-point and 300 K vibrations. The channel's edges are HSE06's at r²SCAN's lattice, with the valence edge raised as spin–orbit coupling raises r²SCAN's. The code is our DFT code, but for the channel's lattice and spin–orbit shift and the glass's ε∞, which are VASP's.", "check_against_measurements": {"summary": "This method failed its check, on eight pairs whose measured values were already known, all by internal photoemission in one group. The insulator's conduction edge over the channel's valence edge was 0.46 eV off about its mean miss (root mean square), where 0.35 was asked. The same stacks gave about 0.6 without the DFT melt, and one value for every pair would give 0.22. The edge lay 0.4 eV too low on silicon, on average, with ZrO₂'s 0.9 eV too low, and 0.4 eV too high on Ge and GaAs. Barriers for holes weren't scored. The channel's gap, which the barrier for electrons subtracts, is unchecked, as are the density, the permittivity and the bonds.", "properties": {}}, "caveats": ["The channel's faces keep much of the shape that the potential gave them. In trials, about three quarters of silicon's bonds to the insulator outlasted the DFT melt, and a third of Ge's and GaAs's. A silica-rich glass may melt only in part, as half or more of a silica layer's bonds outlasted it too.", "A stack has a gap if r²SCAN gives it over 0.3 eV at its one k-point. The others are averaged in, and the mean is unsound if they are the majority.", "By our own rule, a cell is partly crystallised if its cations' strongest Bragg peak is over half a perfect crystal's. Glassy ones have 0.15 to 0.4 of it, and some lie between.", "The hybrid's gaps of these glasses can miss those of real films by about 2 eV either way. Silica's is 9.9 eV against a measured 8.9 (Afanas'ev and Stesmans, 2000)."], "against_photoemission": "In this design's mean, the insulator's conduction edge over the channel's valence edge is 0.31 eV above one group's measured value, and the barrier for holes is 0.88 eV above what follows from that group's gap of the insulator. Without the DFT melt, the insulator's conduction edge over the channel's valence edge is 0.15 eV above one group's measured value, and the barrier for holes is 1.05 eV above what follows from that group's gap of the insulator.", "this_stack": {"electron_barrier_ev": 2.53, "hole_barrier_ev": 3.488, "r2scan_gap_at_one_k_point_ev": 0.523}, "mean_of_all_stacks": {"electron_barrier_ev": 2.508, "hole_barrier_ev": 3.51, "percent_with_a_gap": 100.0}, "partly_crystallised": false, "strongest_bragg_peak_of_the_cations": 0.223, "mean_atom_of_the_channel_faces": {"bonds_to_insulator_anions": 2.0, "bonds_to_insulator_cations": 0.312, "bonds_along_the_face": 0.0, "share_with_under_four_bonds": 0.062}, "largest_force_left_ev_angstrom": 0.026, "without_the_dft_melt": {"electron_barrier_ev": 2.044, "hole_barrier_ev": 3.975}, "share_of_face_bonds_that_outlasted_the_dft_melt": 0.22, "share_of_insulator_bonds_that_outlasted_it": 0.14, "oxygen_oxygen_bonds": 0, "structure_from_learned_potential": {"lattice_angstrom": [[11.336, 0.0, 0.0], [0.0, 11.336, 0.0], [0.0, 0.0, 30.689]], "sites_fractional": [["Ga", 0.0579, 0.9859, 0.4767], ["Ga", 0.2288, 0.2318, 0.4509], ["Ga", 0.006, 0.4927, 0.4559], ["Ga", 0.2745, 0.7774, 0.4667], ["Ga", 0.4936, 0.9806, 0.4659], ["Ga", 0.8057, 0.2935, 0.4506], ["Ga", 0.5091, 0.5402, 0.4668], ["Ga", 0.7372, 0.7362, 0.4624], ["As", 0.1233, 0.3728, 0.4075], ["As", 0.3869, 0.1225, 0.4163], ["As", 0.1364, 0.8738, 0.4168], ["As", 0.38, 0.6394, 0.4158], ["As", 0.623, 0.3848, 0.423], ["As", 0.892, 0.1207, 0.419], ["As", 0.6278, 0.8764, 0.417], ["As", 0.8789, 0.6301, 0.4173], ["Ga", 0.9934, 0.245, 0.3667], ["Ga", 0.2566, 0.0018, 0.37], ["Ga", 0.0024, 0.7545, 0.3705], ["Ga", 0.2552, 0.5063, 0.369], ["Ga", 0.5057, 0.2549, 0.3711], ["Ga", 0.7553, 0.0104, 0.3716], ["Ga", 0.5039, 0.7557, 0.3683], ["Ga", 0.7494, 0.5025, 0.3712], ["As", 0.125, 0.125, 0.3232], ["As", 0.375, 0.375, 0.3232], ["As", 0.125, 0.625, 0.3232], ["As", 0.375, 0.875, 0.3232], ["As", 0.625, 0.125, 0.3232], ["As", 0.875, 0.375, 0.3232], ["As", 0.625, 0.625, 0.3232], ["As", 0.875, 0.875, 0.3232], ["Ga", 0.0, 0.0, 0.277], ["Ga", 0.25, 0.25, 0.277], ["Ga", 0.0, 0.5, 0.277], ["Ga", 0.25, 0.75, 0.277], ["Ga", 0.5, 0.0, 0.277], ["Ga", 0.75, 0.25, 0.277], ["Ga", 0.5, 0.5, 0.277], ["Ga", 0.75, 0.75, 0.277], ["As", 0.125, 0.375, 0.2309], ["As", 0.375, 0.125, 0.2309], ["As", 0.125, 0.875, 0.2309], ["As", 0.375, 0.625, 0.2309], ["As", 0.625, 0.375, 0.2309], ["As", 0.875, 0.125, 0.2309], ["As", 0.625, 0.875, 0.2309], ["As", 0.875, 0.625, 0.2309], ["Ga", 0.0, 0.25, 0.1847], ["Ga", 0.25, 0.0, 0.1847], ["Ga", 0.0, 0.75, 0.1847], ["Ga", 0.25, 0.5, 0.1847], ["Ga", 0.5, 0.25, 0.1847], ["Ga", 0.75, 0.0, 0.1847], ["Ga", 0.5, 0.75, 0.1847], ["Ga", 0.75, 0.5, 0.1847], ["As", 0.125, 0.125, 0.1385], ["As", 0.375, 0.375, 0.1385], ["As", 0.125, 0.625, 0.1385], ["As", 0.375, 0.875, 0.1385], ["As", 0.625, 0.125, 0.1385], ["As", 0.875, 0.375, 0.1385], ["As", 0.625, 0.625, 0.1385], ["As", 0.875, 0.875, 0.1385], ["Ga", 0.9983, 0.9996, 0.0912], ["Ga", 0.2478, 0.2476, 0.0925], ["Ga", 0.9982, 0.5051, 0.0896], ["Ga", 0.2531, 0.7452, 0.0949], ["Ga", 0.5005, 0.9981, 0.0942], ["Ga", 0.7536, 0.2475, 0.0922], ["Ga", 0.5067, 0.4978, 0.0922], ["Ga", 0.7511, 0.7489, 0.0889], ["As", 0.1209, 0.3685, 0.0453], ["As", 0.3763, 0.1206, 0.0479], ["As", 0.1301, 0.8676, 0.0514], ["As", 0.3688, 0.6117, 0.0483], ["As", 0.6424, 0.3818, 0.0457], ["As", 0.8631, 0.118, 0.0424], ["As", 0.6133, 0.8733, 0.0462], ["As", 0.8819, 0.6314, 0.0379], ["Ga", 0.9779, 0.2598, 1.0], ["Ga", 0.2755, 0.9639, 0.0069], ["Ga", 0.0299, 0.7536, 0.9943], ["Ga", 0.2755, 0.4628, 0.0026], ["Ga", 0.5071, 0.2521, 0.0094], ["Ga", 0.7064, 0.0188, 0.9962], ["Ga", 0.4742, 0.7451, 0.0033], ["Ga", 0.7839, 0.4789, 0.992], ["Al", 0.9038, 0.2818, 0.8227], ["O", 0.9613, 0.5469, 0.5496], ["Al", 0.1133, 0.1922, 0.54], ["O", 0.8544, 0.1181, 0.7243], ["Al", 0.9082, 0.0998, 0.5812], ["Al", 0.3685, 0.5037, 0.7523], ["O", 0.9833, 0.8896, 0.9689], ["O", 0.1213, 0.3518, 0.5298], ["Al", 0.6249, 0.581, 0.9088], ["O", 0.6492, 0.6541, 0.666], ["O", 0.8579, 0.6645, 0.6223], ["Al", 0.6311, 0.613, 0.7234], ["O", 0.5707, 0.6811, 0.9596], ["O", 0.7455, 0.5037, 0.9323], ["Al", 0.0459, 0.1937, 0.9017], ["O", 0.1401, 0.9449, 0.5335], ["O", 0.402, 0.3527, 0.7353], ["Al", 0.5245, 0.9021, 0.5704], ["Al", 0.1369, 0.5587, 0.9231], ["Al", 0.653, 0.2161, 0.8413], ["O", 0.5288, 0.4375, 0.6414], ["O", 0.5528, 0.0056, 0.5214], ["O", 0.6395, 0.0832, 0.6871], ["O", 0.7083, 0.9325, 0.9473], ["Al", 0.3159, 0.9829, 0.6365], ["O", 0.8502, 0.915, 0.8451], ["O", 0.7721, 0.069, 0.5468], ["Al", 0.741, 0.7676, 0.6403], ["Al", 0.9254, 0.8584, 0.7148], ["Al", 0.3298, 0.9017, 0.9195], ["O", 0.226, 0.5427, 0.5634], ["O", 0.4918, 0.8719, 0.9105], ["Al", 0.9754, 0.0085, 0.8444], ["O", 0.5408, 0.2972, 0.8133], ["O", 0.1262, 0.6517, 0.9668], ["Al", 0.0104, 0.5709, 0.8489], ["O", 0.4363, 0.2262, 0.9174], ["Al", 0.5413, 0.1082, 0.6451], ["O", 0.2508, 0.9475, 0.7192], ["O", 0.6299, 0.5343, 0.842], ["O", 0.3942, 0.5366, 0.5104], ["O", 0.3696, 0.9446, 0.583], ["O", 0.7759, 0.1797, 0.8094], ["O", 0.2364, 0.754, 0.7932], ["Al", 0.3724, 0.656, 0.5502], ["O", 0.9258, 0.9392, 0.5793], ["Al", 0.2899, 0.985, 0.5353], ["O", 0.753, 0.7921, 0.5205], ["O", 0.251, 0.1165, 0.6609], ["O", 0.1287, 0.5581, 0.4884], ["O", 0.1528, 0.355, 0.806], ["O", 0.3445, 0.3576, 0.8693], ["O", 0.6912, 0.7249, 0.8953], ["O", 0.6477, 0.8087, 0.5954], ["Al", 0.5934, 0.8531, 0.7759], ["O", 0.9893, 0.522, 0.9055], ["O", 0.2194, 0.9938, 0.95], ["Al", 0.3716, 0.2613, 0.5369], ["O", 0.5218, 0.2395, 0.5456], ["O", 0.0785, 0.0992, 0.5936], ["O", 0.8888, 0.3657, 0.9666], ["Al", 0.8577, 0.4174, 0.7258], ["Al", 0.3888, 0.3851, 0.926], ["Al", 0.1608, 0.1962, 0.8106], ["Al", 0.0633, 0.0026, 0.9482], ["O", 0.3866, 0.4945, 0.8094], ["O", 0.6342, 0.0041, 0.7633], ["O", 0.2755, 0.4231, 0.6652], ["O", 0.3645, 0.3625, 0.5809], ["Al", 0.1292, 0.1875, 0.6367], ["Al", 0.0157, 0.6726, 0.6315], ["O", 0.1834, 0.9016, 0.6322], ["O", 0.8104, 0.7023, 0.8169], ["O", 0.8522, 0.3924, 0.5907], ["Al", 0.6264, 0.1214, 0.5561], ["O", 0.5956, 0.0926, 0.8701], ["O", 0.8983, 0.3903, 0.4866], ["O", 0.4539, 0.2352, 0.6476], ["O", 0.2139, 0.5236, 0.7494], ["Al", 0.5877, 0.1874, 0.9189], ["Al", 0.2532, 0.4469, 0.8367], ["O", 0.134, 0.3296, 0.6148], ["O", 0.484, 0.5681, 0.7251], ["O", 0.4196, 0.1258, 0.738], ["O", 0.318, 0.3296, 0.4894], ["Al", 0.6366, 0.7043, 0.5449], ["O", 0.6734, 0.5763, 0.5787], ["Al", 0.5604, 0.5831, 0.6244], ["Al", 0.9615, 0.3779, 0.5431], ["Al", 0.7601, 0.5543, 0.8104], ["Al", 0.1076, 0.635, 0.542], ["O", 0.4914, 0.7668, 0.539], ["O", 0.246, 0.7289, 0.5233], ["O", 0.7989, 0.8894, 0.6742], ["Al", 0.7882, 0.2941, 0.6304], ["O", 0.6105, 0.153, 0.974], ["O", 0.4544, 0.8779, 0.751], ["O", 0.8472, 0.1414, 0.6329], ["Al", 0.868, 0.4189, 0.9073], ["O", 0.1777, 0.1945, 0.8723], ["O", 0.655, 0.2445, 0.6061], ["O", 0.0933, 0.5407, 0.6355], ["Al", 0.8303, 0.9243, 0.5326], ["O", 0.6002, 0.8668, 0.8325], ["Al", 0.0746, 0.4356, 0.7645], ["Al", 0.336, 0.1817, 0.8727], ["O", 0.1717, 0.551, 0.8649], ["O", 0.7921, 0.3611, 0.6801], ["Al", 0.1605, 0.8031, 0.8423], ["Al", 0.2436, 0.4453, 0.608], ["O", 0.4977, 0.4851, 0.9035], ["O", 0.8622, 0.4605, 0.8408], ["O", 0.2157, 0.7394, 0.7122], ["Al", 0.502, 0.4406, 0.8455], ["O", 0.3474, 0.9237, 0.4861], ["Al", 0.7892, 0.0514, 0.6762], ["Al", 0.8312, 0.5477, 0.5849], ["O", 0.0023, 0.7605, 0.7529], ["Al", 0.4181, 0.3694, 0.6772], ["O", 0.6782, 0.2894, 0.8903], ["Al", 0.0149, 0.131, 0.7219], ["Al", 0.1322, 0.6661, 0.7573], ["Al", 0.7824, 0.0535, 0.7708], ["O", 0.8593, 0.9178, 0.7648], ["O", 0.7486, 0.516, 0.7515], ["O", 0.0503, 0.2414, 0.682], ["O", 0.3689, 0.8522, 0.9782], ["O", 0.2448, 0.8108, 0.8878], ["O", 0.4467, 0.9903, 0.6678], ["O", 0.6599, 0.7409, 0.7505], ["Al", 0.2416, 0.4582, 0.512], ["O", 0.428, 0.6261, 0.6022], ["O", 0.0343, 0.564, 0.7915], ["O", 0.0091, 0.4614, 0.7111], ["Al", 0.3069, 0.8249, 0.7482], ["O", 0.2494, 0.4604, 0.9421], ["O", 0.118, 0.1403, 0.4831], ["O", 0.0223, 0.7269, 0.8478], ["Al", 0.5111, 0.9642, 0.8662], ["O", 0.0103, 0.7808, 0.6712], ["O", 0.0274, 0.9822, 0.7018], ["O", 0.1535, 0.1547, 0.7518], ["O", 0.055, 0.1679, 0.9588], ["O", 0.9347, 0.3393, 0.7695], ["Al", 0.5184, 0.0114, 0.7214], ["O", 0.4103, 0.3682, 0.9842], ["O", 0.3233, 0.1876, 0.8122], ["O", 0.5779, 0.0313, 0.5991], ["Al", 0.4284, 0.2448, 0.7763], ["Al", 0.5143, 0.3197, 0.6013], ["O", 0.9137, 0.9305, 0.4864], ["O", 0.0019, 0.1498, 0.8171], ["Al", 0.1388, 0.865, 0.687], ["Al", 0.0795, 0.9014, 0.5852], ["O", 0.067, 0.7421, 0.5821], ["O", 0.9539, 0.2179, 0.5468], ["O", 0.0061, 0.0432, 0.8972], ["Al", 0.9378, 0.8077, 0.8044], ["O", 0.0752, 0.9196, 0.8178], ["Al", 0.7411, 0.8062, 0.8513], ["O", 0.2757, 0.1422, 0.5445], ["O", 0.6337, 0.6264, 0.4904], ["Al", 0.2711, 0.0985, 0.7193], ["Al", 0.6204, 0.8142, 0.9347], ["O", 0.3679, 0.0232, 0.8749], ["Al", 0.0977, 0.4093, 0.6675], ["O", 0.9359, 0.2878, 0.8815]]}, "structure_after_r2scan_melt": {"lattice_angstrom": [[11.336, 0.0, 0.0], [0.0, 11.336, 0.0], [0.0, 0.0, 30.689]], "sites_fractional": [["Ga", 0.0134, 0.9879, 0.4775], ["Ga", 0.2341, 0.214, 0.4551], ["Ga", 0.9773, 0.4731, 0.4485], ["Ga", 0.275, 0.7924, 0.4644], ["Ga", 0.4967, 0.9895, 0.4608], ["Ga", 0.7565, 0.2973, 0.4595], ["Ga", 0.5161, 0.5439, 0.4683], ["Ga", 0.7513, 0.714, 0.4706], ["As", 0.1349, 0.369, 0.4146], ["As", 0.3817, 0.1182, 0.4131], ["As", 0.1188, 0.8838, 0.4198], ["As", 0.3763, 0.644, 0.4184], ["As", 0.6081, 0.3916, 0.4186], ["As", 0.8408, 0.1357, 0.4172], ["As", 0.6385, 0.8652, 0.4224], ["As", 0.8761, 0.6306, 0.4139], ["Ga", 0.9986, 0.243, 0.3699], ["Ga", 0.2482, 0.9953, 0.3694], ["Ga", 0.0032, 0.7539, 0.3688], ["Ga", 0.2569, 0.5093, 0.3697], ["Ga", 0.4993, 0.2553, 0.3689], ["Ga", 0.7393, 0.9946, 0.369], ["Ga", 0.5054, 0.7556, 0.3706], ["Ga", 0.7484, 0.5022, 0.3703], ["As", 0.125, 0.125, 0.3232], ["As", 0.375, 0.375, 0.3232], ["As", 0.125, 0.625, 0.3232], ["As", 0.375, 0.875, 0.3232], ["As", 0.625, 0.125, 0.3232], ["As", 0.875, 0.375, 0.3232], ["As", 0.625, 0.625, 0.3232], ["As", 0.875, 0.875, 0.3232], ["Ga", 0.0, 0.0, 0.277], ["Ga", 0.25, 0.25, 0.277], ["Ga", 0.0, 0.5, 0.277], ["Ga", 0.25, 0.75, 0.277], ["Ga", 0.5, 0.0, 0.277], ["Ga", 0.75, 0.25, 0.277], ["Ga", 0.5, 0.5, 0.277], ["Ga", 0.75, 0.75, 0.277], ["As", 0.125, 0.375, 0.2309], ["As", 0.375, 0.125, 0.2309], ["As", 0.125, 0.875, 0.2309], ["As", 0.375, 0.625, 0.2309], ["As", 0.625, 0.375, 0.2309], ["As", 0.875, 0.125, 0.2309], ["As", 0.625, 0.875, 0.2309], ["As", 0.875, 0.625, 0.2309], ["Ga", 0.0, 0.25, 0.1847], ["Ga", 0.25, 0.0, 0.1847], ["Ga", 0.0, 0.75, 0.1847], ["Ga", 0.25, 0.5, 0.1847], ["Ga", 0.5, 0.25, 0.1847], ["Ga", 0.75, 0.0, 0.1847], ["Ga", 0.5, 0.75, 0.1847], ["Ga", 0.75, 0.5, 0.1847], ["As", 0.125, 0.125, 0.1385], ["As", 0.375, 0.375, 0.1385], ["As", 0.125, 0.625, 0.1385], ["As", 0.375, 0.875, 0.1385], ["As", 0.625, 0.125, 0.1385], ["As", 0.875, 0.375, 0.1385], ["As", 0.625, 0.625, 0.1385], ["As", 0.875, 0.875, 0.1385], ["Ga", 0.01, 0.9938, 0.0902], ["Ga", 0.2522, 0.2434, 0.0918], ["Ga", 0.0056, 0.5055, 0.0877], ["Ga", 0.2478, 0.7481, 0.089], ["Ga", 0.4977, 0.9982, 0.0916], ["Ga", 0.7473, 0.251, 0.096], ["Ga", 0.4982, 0.5038, 0.0885], ["Ga", 0.7491, 0.753, 0.09], ["As", 0.1341, 0.3722, 0.0423], ["As", 0.3683, 0.113, 0.0443], ["As", 0.1151, 0.8581, 0.0435], ["As", 0.3691, 0.6123, 0.0379], ["As", 0.6338, 0.3745, 0.0478], ["As", 0.8683, 0.1268, 0.0521], ["As", 0.6238, 0.8856, 0.0439], ["As", 0.8797, 0.6388, 0.0388], ["Ga", 0.9731, 0.2668, 0.0084], ["Ga", 0.2571, 0.9635, 0.9994], ["Ga", 0.9339, 0.748, 0.97], ["Ga", 0.2723, 0.4509, 0.986], ["Ga", 0.5023, 0.2472, 0.0068], ["Ga", 0.7265, 0.035, 0.9969], ["Ga", 0.4839, 0.7694, 0.0013], ["Ga", 0.7807, 0.4791, 0.0038], ["Al", 0.0445, 0.3025, 0.8264], ["O", 0.0279, 0.324, 0.5369], ["Al", 0.2878, 0.2172, 0.618], ["O", 0.5223, 0.8566, 0.7142], ["Al", 0.5477, 0.0084, 0.7032], ["Al", 0.28, 0.1123, 0.7073], ["O", 0.1782, 0.0091, 0.9501], ["O", 0.0751, 0.639, 0.6389], ["Al", 0.6781, 0.4322, 0.9078], ["O", 0.8585, 0.6074, 0.6568], ["O", 0.8998, 0.6003, 0.7471], ["Al", 0.7094, 0.3411, 0.7604], ["O", 0.6882, 0.5228, 0.9578], ["O", 0.9547, 0.91, 0.9556], ["Al", 0.0105, 0.0053, 0.8385], ["O", 0.508, 0.9302, 0.5721], ["O", 0.4921, 0.2227, 0.8097], ["Al", 0.3139, 0.6143, 0.5421], ["Al", 0.3815, 0.7966, 0.9188], ["Al", 0.4308, 0.5458, 0.8762], ["O", 0.4009, 0.1383, 0.5872], ["O", 0.5516, 0.0016, 0.6459], ["O", 0.5119, 0.51, 0.5892], ["O", 0.8582, 0.0201, 0.8163], ["Al", 0.3831, 0.8466, 0.5461], ["O", 0.5437, 0.7505, 0.9453], ["O", 0.2903, 0.9057, 0.5902], ["Al", 0.8779, 0.8448, 0.5517], ["Al", 0.9505, 0.7304, 0.6476], ["Al", 0.6411, 0.1943, 0.9211], ["O", 0.6791, 0.6945, 0.7122], ["O", 0.4453, 0.6324, 0.7342], ["Al", 0.8124, 0.0075, 0.7601], ["O", 0.3592, 0.4108, 0.8863], ["O", 0.0749, 0.7264, 0.9379], ["Al", 0.4347, 0.6893, 0.7877], ["O", 0.3821, 0.3281, 0.9739], ["Al", 0.6263, 0.3439, 0.6797], ["O", 0.1365, 0.6331, 0.8544], ["O", 0.7198, 0.439, 0.8025], ["O", 0.5098, 0.3142, 0.5392], ["O", 0.3802, 0.9083, 0.4896], ["O", 0.3397, 0.0292, 0.8264], ["O", 0.1451, 0.9438, 0.8199], ["Al", 0.3882, 0.4907, 0.628], ["O", 0.905, 0.8329, 0.6084], ["Al", 0.9164, 0.7292, 0.7777], ["O", 0.6473, 0.608, 0.491], ["O", 0.1089, 0.1256, 0.4851], ["O", 0.2874, 0.5379, 0.6764], ["O", 0.1103, 0.3437, 0.7445], ["O", 0.341, 0.6429, 0.9121], ["O", 0.7636, 0.0701, 0.9054], ["O", 0.7479, 0.937, 0.5473], ["Al", 0.4161, 0.9964, 0.6146], ["O", 0.9737, 0.8593, 0.8689], ["O", 0.9044, 0.3943, 0.9748], ["Al", 0.7305, 0.0706, 0.5175], ["O", 0.6994, 0.6669, 0.5868], ["O", 0.995, 0.9203, 0.5284], ["O", 0.7651, 0.2915, 0.9133], ["Al", 0.6534, 0.9725, 0.597], ["Al", 0.2017, 0.3763, 0.8883], ["Al", 0.9013, 0.0494, 0.9369], ["Al", 0.2061, 0.0753, 0.7927], ["O", 0.03, 0.3249, 0.885], ["O", 0.0688, 0.1493, 0.8141], ["O", 0.2336, 0.244, 0.6737], ["O", 0.4899, 0.4387, 0.671], ["Al", 0.0823, 0.4458, 0.5686], ["Al", 0.9815, 0.5087, 0.64], ["O", 0.8903, 0.035, 0.7097], ["O", 0.5884, 0.5631, 0.888], ["O", 0.4877, 0.7005, 0.6409], ["Al", 0.6067, 0.3979, 0.5738], ["O", 0.5623, 0.3365, 0.92], ["O", 0.6415, 0.3182, 0.6205], ["O", 0.4383, 0.1111, 0.7165], ["O", 0.8725, 0.6594, 0.8288], ["Al", 0.1252, 0.1397, 0.9267], ["Al", 0.4105, 0.2847, 0.9155], ["O", 0.299, 0.613, 0.601], ["O", 0.7393, 0.2151, 0.6759], ["O", 0.7222, 0.8385, 0.8635], ["O", 0.3313, 0.3605, 0.5984], ["Al", 0.8668, 0.3251, 0.5406], ["O", 0.7758, 0.2177, 0.5135], ["Al", 0.5263, 0.7149, 0.6936], ["Al", 0.7429, 0.1855, 0.62], ["Al", 0.0863, 0.885, 0.9172], ["Al", 0.1344, 0.2119, 0.5327], ["O", 0.3995, 0.5059, 0.5088], ["O", 0.2499, 0.7449, 0.5203], ["O", 0.9885, 0.2264, 0.6741], ["Al", 0.5498, 0.6627, 0.5904], ["O", 0.6162, 0.1525, 0.9762], ["O", 0.2968, 0.045, 0.6519], ["O", 0.9455, 0.5249, 0.5787], ["Al", 0.1728, 0.6741, 0.8017], ["O", 0.0076, 0.4604, 0.6938], ["O", 0.6553, 0.1235, 0.5754], ["O", 0.3688, 0.3897, 0.7514], ["Al", 0.8013, 0.5858, 0.5583], ["O", 0.4865, 0.147, 0.8978], ["Al", 0.4006, 0.4951, 0.7136], ["Al", 0.179, 0.635, 0.9087], ["O", 0.4423, 0.8389, 0.8683], ["O", 0.8142, 0.2224, 0.7592], ["Al", 0.6606, 0.8268, 0.7469], ["Al", 0.2267, 0.6617, 0.6482], ["O", 0.5695, 0.7782, 0.7928], ["O", 0.1648, 0.5442, 0.7697], ["O", 0.577, 0.2958, 0.7329], ["Al", 0.9013, 0.3647, 0.9162], ["O", 0.209, 0.4869, 0.541], ["Al", 0.0174, 0.1829, 0.6197], ["Al", 0.0198, 0.4825, 0.7516], ["O", 0.9745, 0.8379, 0.6878], ["Al", 0.7855, 0.581, 0.7066], ["O", 0.4119, 0.5758, 0.8221], ["Al", 0.1031, 0.3331, 0.6859], ["Al", 0.8399, 0.5007, 0.8284], ["Al", 0.4714, 0.1043, 0.842], ["O", 0.6663, 0.9911, 0.742], ["O", 0.8276, 0.4817, 0.8856], ["O", 0.7825, 0.0232, 0.6292], ["O", 0.3662, 0.8594, 0.9731], ["O", 0.6004, 0.0082, 0.8356], ["O", 0.1806, 0.0, 0.7324], ["O", 0.8091, 0.7124, 0.9264], ["Al", 0.3522, 0.3805, 0.5387], ["O", 0.4547, 0.7095, 0.5489], ["O", 0.2025, 0.8159, 0.6712], ["O", 0.7315, 0.4356, 0.7092], ["Al", 0.8658, 0.1889, 0.7072], ["O", 0.9942, 0.171, 0.9592], ["O", 0.855, 0.0401, 0.467], ["O", 0.0245, 0.0555, 0.8936], ["Al", 0.1092, 0.8593, 0.7202], ["O", 0.0687, 0.7635, 0.7663], ["O", 0.1929, 0.3544, 0.8304], ["O", 0.9623, 0.4219, 0.8028], ["O", 0.1767, 0.4848, 0.934], ["O", 0.8123, 0.8402, 0.7643], ["Al", 0.8586, 0.7579, 0.8736], ["O", 0.2419, 0.2358, 0.9118], ["O", 0.0774, 0.3876, 0.623], ["O", 0.7491, 0.4359, 0.5522], ["Al", 0.4415, 0.2403, 0.7576], ["Al", 0.5188, 0.1615, 0.55], ["O", 0.8498, 0.7101, 0.5216], ["O", 0.3003, 0.7702, 0.7982], ["Al", 0.2864, 0.8844, 0.8412], ["Al", 0.1901, 0.9416, 0.6326], ["O", 0.0476, 0.0214, 0.6341], ["O", 0.2737, 0.2631, 0.5126], ["O", 0.2803, 0.1852, 0.7613], ["Al", 0.6572, 0.6557, 0.9299], ["O", 0.8837, 0.2314, 0.5923], ["Al", 0.7466, 0.9959, 0.8551], ["O", 0.5749, 0.0875, 0.4999], ["O", 0.8715, 0.3975, 0.4818], ["Al", 0.9101, 0.9612, 0.6555], ["Al", 0.5772, 0.8518, 0.8427], ["O", 0.1532, 0.1816, 0.5883], ["Al", 0.2299, 0.3939, 0.7771], ["O", 0.2339, 0.8424, 0.8946]]}, "structure_after_r2scan": {"lattice_angstrom": [[11.336, 0.0, 0.0], [0.0, 11.336, 0.0], [0.0, 0.0, 30.689]], "sites_fractional": [["Ga", 0.0167, 0.9877, 0.4794], ["Ga", 0.2355, 0.2115, 0.4558], ["Ga", 0.9779, 0.4692, 0.4481], ["Ga", 0.2726, 0.7893, 0.4646], ["Ga", 0.4971, 0.9851, 0.4608], ["Ga", 0.7553, 0.294, 0.4582], ["Ga", 0.5085, 0.5434, 0.4673], ["Ga", 0.7501, 0.7066, 0.4721], ["As", 0.1368, 0.3681, 0.4149], ["As", 0.3818, 0.1151, 0.4133], ["As", 0.1197, 0.8835, 0.4202], ["As", 0.3743, 0.6432, 0.4174], ["As", 0.6048, 0.3911, 0.4184], ["As", 0.8436, 0.132, 0.4171], ["As", 0.6374, 0.8606, 0.4225], ["As", 0.8769, 0.6276, 0.4141], ["Ga", 0.9999, 0.2443, 0.3704], ["Ga", 0.2466, 0.9971, 0.3689], ["Ga", 0.0043, 0.7544, 0.3698], ["Ga", 0.2575, 0.508, 0.3699], ["Ga", 0.5016, 0.2531, 0.3694], ["Ga", 0.7411, 0.9907, 0.3698], ["Ga", 0.5051, 0.7539, 0.3702], ["Ga", 0.7444, 0.4986, 0.3696], ["As", 0.125, 0.125, 0.3232], ["As", 0.375, 0.375, 0.3232], ["As", 0.125, 0.625, 0.3232], ["As", 0.375, 0.875, 0.3232], ["As", 0.625, 0.125, 0.3232], ["As", 0.875, 0.375, 0.3232], ["As", 0.625, 0.625, 0.3232], ["As", 0.875, 0.875, 0.3232], ["Ga", 0.0, 0.0, 0.277], ["Ga", 0.25, 0.25, 0.277], ["Ga", 0.0, 0.5, 0.277], ["Ga", 0.25, 0.75, 0.277], ["Ga", 0.5, 0.0, 0.277], ["Ga", 0.75, 0.25, 0.277], ["Ga", 0.5, 0.5, 0.277], ["Ga", 0.75, 0.75, 0.277], ["As", 0.125, 0.375, 0.2309], ["As", 0.375, 0.125, 0.2309], ["As", 0.125, 0.875, 0.2309], ["As", 0.375, 0.625, 0.2309], ["As", 0.625, 0.375, 0.2309], ["As", 0.875, 0.125, 0.2309], ["As", 0.625, 0.875, 0.2309], ["As", 0.875, 0.625, 0.2309], ["Ga", 0.0, 0.25, 0.1847], ["Ga", 0.25, 0.0, 0.1847], ["Ga", 0.0, 0.75, 0.1847], ["Ga", 0.25, 0.5, 0.1847], ["Ga", 0.5, 0.25, 0.1847], ["Ga", 0.75, 0.0, 0.1847], ["Ga", 0.5, 0.75, 0.1847], ["Ga", 0.75, 0.5, 0.1847], ["As", 0.125, 0.125, 0.1385], ["As", 0.375, 0.375, 0.1385], ["As", 0.125, 0.625, 0.1385], ["As", 0.375, 0.875, 0.1385], ["As", 0.625, 0.125, 0.1385], ["As", 0.875, 0.375, 0.1385], ["As", 0.625, 0.625, 0.1385], ["As", 0.875, 0.875, 0.1385], ["Ga", 0.0074, 0.9954, 0.0907], ["Ga", 0.2514, 0.2446, 0.091], ["Ga", 0.0076, 0.5039, 0.0881], ["Ga", 0.2477, 0.747, 0.0883], ["Ga", 0.4981, 0.9994, 0.0923], ["Ga", 0.7482, 0.251, 0.096], ["Ga", 0.4979, 0.5037, 0.0899], ["Ga", 0.7489, 0.7534, 0.0896], ["As", 0.1328, 0.3701, 0.0422], ["As", 0.3674, 0.111, 0.0444], ["As", 0.1104, 0.8561, 0.0432], ["As", 0.3705, 0.6119, 0.0375], ["As", 0.63, 0.3729, 0.0488], ["As", 0.865, 0.1244, 0.0526], ["As", 0.6269, 0.8862, 0.0447], ["As", 0.8813, 0.6373, 0.0391], ["Ga", 0.9718, 0.2624, 0.0075], ["Ga", 0.254, 0.9591, 0.9988], ["Ga", 0.9363, 0.7447, 0.9689], ["Ga", 0.2699, 0.4471, 0.9845], ["Ga", 0.5008, 0.2444, 0.0068], ["Ga", 0.7313, 0.033, 0.9949], ["Ga", 0.4862, 0.7713, 0.0022], ["Ga", 0.7802, 0.4738, 0.0045], ["Al", 0.0395, 0.2942, 0.8266], ["O", 0.0268, 0.3262, 0.5374], ["Al", 0.2888, 0.2128, 0.6181], ["O", 0.519, 0.8513, 0.7157], ["Al", 0.5477, 0.0018, 0.7044], ["Al", 0.2808, 0.1124, 0.7081], ["O", 0.1743, 0.0023, 0.9491], ["O", 0.0771, 0.6396, 0.6403], ["Al", 0.6765, 0.429, 0.9085], ["O", 0.8615, 0.6077, 0.6574], ["O", 0.9013, 0.5906, 0.7472], ["Al", 0.7153, 0.3487, 0.7584], ["O", 0.6902, 0.5194, 0.9585], ["O", 0.9534, 0.9032, 0.9524], ["Al", 0.009, 0.0012, 0.8385], ["O", 0.5109, 0.9264, 0.5719], ["O", 0.4923, 0.2182, 0.8099], ["Al", 0.3139, 0.6112, 0.5432], ["Al", 0.3817, 0.7918, 0.9189], ["Al", 0.4323, 0.541, 0.8769], ["O", 0.4023, 0.1326, 0.587], ["O", 0.5534, 0.997, 0.6461], ["O", 0.512, 0.5052, 0.5894], ["O", 0.8585, 0.0186, 0.8141], ["Al", 0.3837, 0.8426, 0.5461], ["O", 0.5446, 0.7472, 0.9455], ["O", 0.295, 0.8998, 0.5911], ["Al", 0.8791, 0.8432, 0.5534], ["Al", 0.9541, 0.7292, 0.6491], ["Al", 0.639, 0.1892, 0.9206], ["O", 0.6796, 0.694, 0.7131], ["O", 0.4495, 0.6273, 0.7337], ["Al", 0.8196, 0.9914, 0.7582], ["O", 0.3566, 0.4063, 0.8859], ["O", 0.0793, 0.7216, 0.938], ["Al", 0.4364, 0.6835, 0.7881], ["O", 0.3842, 0.3273, 0.9728], ["Al", 0.6273, 0.3416, 0.6783], ["O", 0.1431, 0.6184, 0.8534], ["O", 0.7189, 0.4475, 0.8004], ["O", 0.5097, 0.3089, 0.539], ["O", 0.3809, 0.903, 0.4906], ["O", 0.3388, 0.0244, 0.8247], ["O", 0.1427, 0.9405, 0.8184], ["Al", 0.3897, 0.4855, 0.628], ["O", 0.9054, 0.8278, 0.6104], ["Al", 0.9195, 0.7202, 0.7775], ["O", 0.642, 0.6027, 0.4903], ["O", 0.1105, 0.1257, 0.4866], ["O", 0.2913, 0.5335, 0.6762], ["O", 0.106, 0.3296, 0.7426], ["O", 0.3429, 0.64, 0.9121], ["O", 0.7609, 0.073, 0.9012], ["O", 0.7502, 0.9332, 0.5471], ["Al", 0.418, 0.992, 0.6142], ["O", 0.9741, 0.8554, 0.8677], ["O", 0.9056, 0.3915, 0.9755], ["Al", 0.7316, 0.0678, 0.5179], ["O", 0.6999, 0.6652, 0.5874], ["O", 0.9955, 0.9208, 0.5308], ["O", 0.7639, 0.2883, 0.9181], ["Al", 0.6547, 0.9679, 0.5973], ["Al", 0.1982, 0.3717, 0.8873], ["Al", 0.8931, 0.0454, 0.9373], ["Al", 0.2033, 0.0705, 0.7919], ["O", 0.0271, 0.3215, 0.8853], ["O", 0.0654, 0.1432, 0.8129], ["O", 0.2358, 0.2416, 0.6728], ["O", 0.489, 0.4311, 0.6717], ["Al", 0.0836, 0.4468, 0.5694], ["Al", 0.9839, 0.5096, 0.6416], ["O", 0.8945, 0.0355, 0.7109], ["O", 0.589, 0.5608, 0.8894], ["O", 0.4926, 0.695, 0.6414], ["Al", 0.6072, 0.3937, 0.5735], ["O", 0.5593, 0.331, 0.9168], ["O", 0.6409, 0.3109, 0.6195], ["O", 0.4405, 0.1086, 0.7181], ["O", 0.8729, 0.6575, 0.8285], ["Al", 0.1221, 0.1354, 0.9262], ["Al", 0.408, 0.2806, 0.9148], ["O", 0.2999, 0.6074, 0.6018], ["O", 0.7447, 0.216, 0.6753], ["O", 0.7236, 0.8413, 0.8614], ["O", 0.3341, 0.3553, 0.5987], ["Al", 0.8655, 0.3215, 0.5408], ["O", 0.7726, 0.218, 0.5123], ["Al", 0.5297, 0.7102, 0.6939], ["Al", 0.7447, 0.1819, 0.6197], ["Al", 0.0859, 0.8796, 0.9162], ["Al", 0.1343, 0.2148, 0.533], ["O", 0.4, 0.5028, 0.509], ["O", 0.2498, 0.7404, 0.5204], ["O", 0.9928, 0.2184, 0.6713], ["Al", 0.5494, 0.6581, 0.5906], ["O", 0.6106, 0.149, 0.9766], ["O", 0.2985, 0.0413, 0.6526], ["O", 0.9482, 0.5273, 0.5801], ["Al", 0.1776, 0.6575, 0.8006], ["O", 0.0003, 0.4505, 0.6938], ["O", 0.6553, 0.1186, 0.5749], ["O", 0.3715, 0.381, 0.7515], ["Al", 0.8054, 0.5845, 0.5607], ["O", 0.4841, 0.141, 0.8977], ["Al", 0.4003, 0.4897, 0.7143], ["Al", 0.1815, 0.6305, 0.9076], ["O", 0.4396, 0.8383, 0.8679], ["O", 0.8291, 0.2425, 0.757], ["Al", 0.6577, 0.8218, 0.7489], ["Al", 0.2286, 0.6576, 0.649], ["O", 0.5686, 0.7716, 0.7943], ["O", 0.1663, 0.5305, 0.7674], ["O", 0.5854, 0.2906, 0.7326], ["Al", 0.9005, 0.3594, 0.9168], ["O", 0.2091, 0.4844, 0.5409], ["Al", 0.016, 0.1656, 0.6182], ["Al", 0.0222, 0.4703, 0.7514], ["O", 0.9801, 0.8363, 0.6895], ["Al", 0.7873, 0.5799, 0.7071], ["O", 0.4169, 0.5718, 0.8231], ["Al", 0.1018, 0.3292, 0.6834], ["Al", 0.8405, 0.4985, 0.8277], ["Al", 0.4697, 0.0996, 0.842], ["O", 0.6714, 0.9849, 0.7408], ["O", 0.8252, 0.4713, 0.8845], ["O", 0.7848, 0.0179, 0.6301], ["O", 0.3644, 0.8558, 0.9728], ["O", 0.5958, 0.0036, 0.8347], ["O", 0.1846, 0.9954, 0.7332], ["O", 0.8103, 0.7089, 0.9255], ["Al", 0.3541, 0.3776, 0.5396], ["O", 0.4523, 0.7051, 0.5493], ["O", 0.2064, 0.8099, 0.6716], ["O", 0.7276, 0.4401, 0.7066], ["Al", 0.8702, 0.1918, 0.7068], ["O", 0.9913, 0.1704, 0.9577], ["O", 0.8583, 0.0399, 0.4675], ["O", 0.0195, 0.0532, 0.8933], ["Al", 0.1176, 0.8531, 0.7218], ["O", 0.0723, 0.7557, 0.7664], ["O", 0.1878, 0.3459, 0.829], ["O", 0.9622, 0.4182, 0.8041], ["O", 0.1776, 0.4809, 0.9329], ["O", 0.8161, 0.8314, 0.7643], ["Al", 0.8551, 0.7586, 0.8725], ["O", 0.2377, 0.2317, 0.9125], ["O", 0.0865, 0.3947, 0.6239], ["O", 0.7518, 0.4325, 0.5545], ["Al", 0.4516, 0.2381, 0.7571], ["Al", 0.5186, 0.1567, 0.5493], ["O", 0.8487, 0.7064, 0.5231], ["O", 0.2996, 0.7629, 0.7972], ["Al", 0.2838, 0.8797, 0.8395], ["Al", 0.1931, 0.9354, 0.6335], ["O", 0.0496, 0.0109, 0.6329], ["O", 0.2742, 0.2614, 0.513], ["O", 0.2758, 0.1884, 0.7623], ["Al", 0.6588, 0.6518, 0.9305], ["O", 0.883, 0.2189, 0.5906], ["Al", 0.7436, 0.9984, 0.8528], ["O", 0.5763, 0.0818, 0.5004], ["O", 0.8713, 0.395, 0.4818], ["Al", 0.9119, 0.9555, 0.6569], ["Al", 0.5749, 0.8498, 0.8432], ["O", 0.1521, 0.177, 0.588], ["Al", 0.2319, 0.3597, 0.7744], ["O", 0.2316, 0.8386, 0.8929]]}, "definitions": "The barrier for holes is the channel's valence edge less the insulator's, and that for electrons is the insulator's conduction edge less the channel's. By our own rule, the glass's valence edge passes over one filled level for every 20 anions, which in oxides usually puts it 0.2 to 0.7 eV under the highest, and with nitrogen can put it further. Its conduction edge passes over up to as many empty levels that are spread over fewer than ten atoms.", "run_times": ["r²SCAN and HSE06 on the channel's crystal in our DFT code (8 atoms): 46 s on 16 vCPUs (Intel Xeon).", "melt, quench and vibrations of the glass with PET-MAD, 6 runs (125 atoms): 1,840 to 2,189 s each on 4 vCPUs (Intel Xeon).", "r²SCAN relaxation of the glass in our DFT code, 6 runs (125 atoms): 111 to 282 s each on 16 vCPUs (AMD EPYC, Intel Xeon).", "levels of the glass in our DFT code, once with HSE06 and twice with dielectric-dependent PBE0, 6 runs (125 atoms): 141 to 354 s each on 16 vCPUs (AMD EPYC, Intel Xeon).", "melt and quench of the insulator on the channel with PET-MAD, 10 runs (255 atoms): 666 to 1,733 s each on 16 vCPUs (AMD EPYC, Intel Xeon).", "r²SCAN dynamics of the stack in our DFT code, 390 runs (255 atoms): 588 to 5,120 s each on 16 vCPUs (AMD EPYC, Intel Xeon).", "r²SCAN relaxation of the stack in our DFT code, 20 runs (255 atoms): 147 to 330 s each on 16 vCPUs (AMD EPYC, Intel Xeon)."]}